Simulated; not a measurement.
{"formula": "HfZrO4", "space_group": "P2_1", "property": "a dopant's or impurity's charge states, levels and formation energy", "of": {"defect": "Ta on Zr's site"}, "series": ["Guests on Zr's site in HfZrO4 (P2_1)", "Ta on Zr's site in different crystals"], "results": {"r²SCAN": {"method": {"name": "r²SCAN supercell at one k-point, searched from several starting structures in PBEsol, corrected for its size, and set against HSE06's band edges, with the energies of the states that are stable or nearly so from a larger supercell of 192 atoms", "program": "VASP 6.6.1 for the supercells and the alignment of the band edges, and our DFT code for the host's permittivities, gap in HSE06 and competing phases, with our own scripts for the search, the relaxations and the size correction", "known_error": "As it's run here, against 33 measured levels of 4d and 5d metals on a site (21 in Si or Ge), this method was 0.18 eV off on average, or 14% of the gap (35% at worst), and mostly too high, where guessing mid-gap is 26% off. Any that it didn't find in the gap (5) count as at its edge. That passed our mark. As it's run here, 16 levels of single donors were 0.12 eV from measured ones on average, or 39% of their mean depth. It gave no value for 4 more, which may be the harder ones. The tests of the method as it's run here weren't blind: the calculation, and our rules for which values count, were refined after results on those cases had been seen, though nothing was fitted to them. With earlier builds and no larger supercell, a blind test missed our pass mark on 20 donors, whose depths were 0.15 eV from measured ones on average (75% of the mean depth). Formation energies were checked only for 8 interstitial 3d metals in Si, and were 0.43 eV (16%) from measured ones on average, and mostly too low.", "formation_energies": "They are VASP's, all lowered by 0.16 eV, which is our DFT code's difference from it on single points at a charge of +1, each with its own elements. That is because VASP's PAW files here are lighter. At a charge of −3 the shifted energy still lies about 0.13 eV below our DFT code's."}, "values": {"host_band_gap_in_HSE06_eV": 5.71, "stable_charges": [1, 0, -1, -3], "transition_levels": [{"charges": "+1/0", "above_valence_band_eV": 4.62, "below_conduction_band_eV": 1.09}, {"charges": "0/-1", "above_valence_band_eV": 4.93, "below_conduction_band_eV": 0.77}, {"charges": "-1/-3", "above_valence_band_eV": 5.1, "below_conduction_band_eV": 0.6}], "formation_energy_with_fermi_level_at_valence_band_top_eV": {"+1": -3.87, "0": 0.75, "-1": 5.68, "-2": 10.92, "-3": 15.89}, "formation_energy_with_fermi_level_in_mid_gap_eV": -1.01, "growth_for_these_energies": {"favours_the_defect": "most", "chemical_potentials_from_elements_at_0_K_eV": {"Ta": -0.09, "Zr": -2.66}, "in_equilibrium_with": ["the phases into which the crystal would decompose, in its place", "solid Ta₄O₅ (structure by analogy)", "solid Ta₂O₅ (structure by analogy)", "solid ZrO₂ from the Materials Project"]}, "unpaired_electrons": {"+1": 0, "0": 1, "-1": 2, "-3": 0}, "capture_of_a_carrier": {"charge_before": 0, "captures": "hole", "zero_phonon_line_eV": 4.62, "relaxation_energy_eV": 0.84, "mean_phonon_energy_meV": 77, "huang_rhys_factor": 11.0, "classical_barrier_to_nonradiative_capture_eV": 4.23, "emission_peak_if_radiative_eV": 3.77, "emission_width_at_300_K_eV": 0.63}}, "bader_charges": {"method": "Bader's partition of r²SCAN's density in our DFT code, on VASP's structures and spins, in units of e. They are usually much smaller than formal charges.", "by_the_cell's_charge": {"+1": {"guest": 3.05, "atom_that_it_replaces": 2.69, "nearest_neighbours": [{"element": "O", "count": 7, "mean_charge": -1.33, "in_the_perfect_crystal": -1.36}]}, "0": {"guest": 2.67, "atom_that_it_replaces": 2.69, "nearest_neighbours": [{"element": "O", "count": 7, "mean_charge": -1.35, "in_the_perfect_crystal": -1.36}]}, "−1": {"guest": 2.31, "atom_that_it_replaces": 2.69, "nearest_neighbours": [{"element": "O", "count": 7, "mean_charge": -1.36, "in_the_perfect_crystal": -1.36}]}, "−3": {"guest": 1.62, "atom_that_it_replaces": 2.69, "nearest_neighbours": [{"element": "O", "count": 5, "mean_charge": -1.35, "in_the_perfect_crystal": -1.35}]}}}, "second_code": {"method": "Our DFT code repeated the stable states in r²SCAN as single points on VASP's structures and spins, with its own PAW files and its own energies of the elements. It then searched each for a lower electronic state, with the spin free and the atoms held. The structures, the band edges, any change in a larger supercell and any hydrogen-like estimate are taken from the first calculation, so those aren't checked.", "levels_above_valence_band": {"(+1/0)": {"VASP_eV": 4.62, "dft_eV": 4.67, "difference_as_percent_of_the_gap": 1.0}, "(0/−1)": {"VASP_eV": 4.93, "dft_eV": 4.98, "difference_as_percent_of_the_gap": 0.9}, "(−1/−3)": {"VASP_eV": 5.1, "dft_eV": 5.11, "difference_as_percent_of_the_gap": 0.2}}, "formation_energy_from_the_elements_in_mid_gap": {"VASP_eV": 1.72, "dft_eV": 1.56, "difference_as_percent": -9.3}, "search_by_charge": {"+1": "It found no state more than 0.05 eV lower.", "0": "It found no state more than 0.05 eV lower.", "−1": "It found no state more than 0.05 eV lower.", "−3": "It found no state more than 0.05 eV lower."}}, "g0w0": {"method": "Our DFT code ran G₀W₀ from r²SCAN, without spin–orbit coupling, on the host's own cell, with a k-mesh of 3×3×3, and on the defect's closed shells, with the supercell's 96 sites and one k-point. A closed shell's quasiparticle gives the level with the atoms held, and our own code corrects that for the cell's size, taking its charge as a point. VASP's energy of the relaxation that follows is added where an electron leaves, and subtracted where one arrives. A level that takes several electrons at once is the mean of its steps. These levels weren't converged in the cell's size or checked against measurements, and a d or f level can depend strongly on the functional from which G₀W₀ starts.", "host's_gap_eV": 6.01, "levels": {"(+1/0)": {"r²SCAN's_level_as_percent_of_HSE06's_gap": 81, "G₀W₀'s_level_above_its_valence_band_eV": 4.8, "as_percent_of_its_gap": 80, "steps": [{"from_charge": 1, "to_charge": 0, "G₀W₀'s_level_with_the_atoms_held_eV": 5.42, "r²SCAN's_relaxation_energy_eV": 0.62}]}}}}, "HSE06": {"method": {"name": "HSE06 supercell at one k-point, with the atoms relaxed from where r²SCAN left them after a search in PBEsol, and corrected for its size, with r²SCAN's changes of energy in a larger supercell of 192 atoms", "program": "Our DFT code, after the semilocal runs in VASP 6.6.1, with our own scripts for the search, the relaxations and the size correction", "known_error": "As it's run here, against 33 measured levels of 4d and 5d metals on a site (21 in Si or Ge), this method was 0.12 eV off on average, or 10% of the gap (32% at worst), and mostly too high, where guessing mid-gap is 26% off. Any that it didn't find in the gap (6) count as at its edge. That passed our mark. As it's run here, 19 levels of single donors were 0.10 eV from measured ones on average, or 32% of their mean depth. It gave no value for 1 more, which may be the harder ones. The tests of the method as it's run here weren't blind: the calculation, and our rules for which values count, were refined after results on those cases had been seen, though nothing was fitted to them. With an earlier build of VASP, no larger supercell and the atoms held, a blind test missed our pass mark on 20 donors, whose depths were 0.13 eV from measured ones on average (59% of the mean depth)."}, "values": {"host_band_gap_eV": 5.74, "stable_charges": [1, 0, -1, -3], "transition_levels": [{"charges": "+1/0", "above_valence_band_eV": 4.67, "below_conduction_band_eV": 1.07}, {"charges": "0/-1", "above_valence_band_eV": 5.12, "below_conduction_band_eV": 0.61}, {"charges": "-1/-3", "above_valence_band_eV": 5.2, "below_conduction_band_eV": 0.54}], "capture_of_a_carrier": {"charge_before": 0, "captures": "hole", "zero_phonon_line_eV": 4.67, "relaxation_energy_eV": 0.89, "mean_phonon_energy_meV": 78, "huang_rhys_factor": 11.4, "classical_barrier_to_nonradiative_capture_eV": 3.99, "emission_peak_if_radiative_eV": 3.77, "emission_width_at_300_K_eV": 0.65}}}, "DD-RSH-CAM": {"method": {"name": "DD-RSH-CAM supercell at one k-point, with the atoms relaxed from where r²SCAN left them after a search in PBEsol, and corrected for its size, with r²SCAN's changes of energy in a larger supercell of 192 atoms", "program": "Our DFT code, after the semilocal runs in VASP 6.6.1, with our own scripts for the search, the relaxations and the size correction", "known_error": "As it's run here, against 31 measured levels of 4d and 5d metals on a site (21 in Si or Ge), this method was 0.17 eV off on average, or 13% of the gap (32% at worst), and mostly too high, where guessing mid-gap is 25% off. Any that it didn't find in the gap (6) count as at its edge. That passed our mark. It gave no value for 2 more. As it's run here, 20 levels of single donors were 0.15 eV from measured ones on average, or 50% of their mean depth, and mostly too deep. The tests of the method as it's run here weren't blind: the calculation, and our rules for which values count, were refined after results on those cases had been seen, though nothing was fitted to them. With an earlier build of VASP, no larger supercell and the atoms held, a blind test missed our pass mark on 17 donors, whose depths were 0.19 eV from measured ones on average (79% of the mean depth)."}, "values": {"host_band_gap_eV": 6.72, "stable_charges": [1, 0, -1, -3], "transition_levels": [{"charges": "+1/0", "above_valence_band_eV": 5.26, "below_conduction_band_eV": 1.46}, {"charges": "0/-1", "above_valence_band_eV": 5.72, "below_conduction_band_eV": 1.0}, {"charges": "-1/-3", "above_valence_band_eV": 5.94, "below_conduction_band_eV": 0.78}], "capture_of_a_carrier": {"charge_before": 0, "captures": "hole", "zero_phonon_line_eV": 5.26, "relaxation_energy_eV": 1.0, "mean_phonon_energy_meV": 79, "huang_rhys_factor": 12.6, "classical_barrier_to_nonradiative_capture_eV": 4.56, "emission_peak_if_radiative_eV": 4.27, "emission_width_at_300_K_eV": 0.69}}}}, "agreement": "The functionals r²SCAN, HSE06 and DD-RSH-CAM agree that this defect can turn positive (a donor level) or negative (an acceptor level), and that it is stable at a charge of +1, 0, −1 and −3. A level counts here however deep it is, and needn't dope the crystal. Of the levels that can be compared, (0/−1) differs most: r²SCAN, HSE06 and DD-RSH-CAM put it 86%, 89% and 85% of the way up their gaps, and differ by 4% of the gap. These results aren't independent: the hybrids start from r²SCAN's structures and spins, or from each other's, and try no other charge, and r²SCAN takes HSE06's band edges.", "formation_energy_from_the_elements_in_mid_gap": {"about": "The guest comes from its element at 0 K, and any atom that it replaces returns to its own, so no compound limits their chemical potentials. The Fermi level is in the middle of HSE06's gap, and each method has its own lowest charge there. The elements have r²SCAN's structures and magnetic orders in each method, but for weak moments and moves worth under 0.05 eV, and any change that r²SCAN found in a larger supercell is added in each. Unless it's noted otherwise, the r²SCAN and rev-vdW-DF2 values are VASP's, shifted by our DFT code's difference from it on single points in r²SCAN. The HSE06 value comes from the same code and supercells as its levels, with no dispersion forces. The rev-vdW-DF2 value comes from single points in VASP on r²SCAN's structures and spins, at each charge within 0.5 eV of the lowest in r²SCAN. HSE06's and rev-vdW-DF2's formation energies haven't been checked against measurements. HSE06's value rests on elemental Ta and Zr, and a hybrid is poorly suited to a metal with partly filled d bands.", "r²SCAN": {"program": "VASP, shifted towards our DFT code", "charge": 1, "energy_eV": 1.56}, "HSE06": {"program": "our DFT code", "charge": 1, "energy_eV": 1.55, "by_charge_with_fermi_level_at_valence_band_top_eV": {"+1": -1.32, "0": 3.35, "−1": 8.47, "−3": 18.87}}, "rev-vdW-DF2": {"program": "VASP, shifted towards our DFT code", "charge": 1, "energy_eV": 1.54}, "agreement": {"on_the_sign": "they agree", "spread_eV": 0.02, "spread_as_percent_of_the_mean_size": 1}}, "explaining_quantities": {"about": "These are for the first supercell, and the charges that came out stable, except those whose energy is only an estimate. Each functional relaxes from the last one's structure, and stops once it's predicted to gain under 8 meV more (16 in r²SCAN, after its first step), so distances may be a few hundredths of an Å off its own minimum, or still the last one's. One k-point can split bonds that should be equal, by as much as 6% for a soft centre in a narrow gap, and so a splitting of that size doesn't show a real distortion. A guest's move off its site may be false too. Orbitals are Kohn–Sham ones at the supercell's one k-point, which misses the band edges, and count from that functional's own valence-band top with no correction for the cell's charge, so they aren't transition levels. The nearest atoms needn't all be bonded.", "host_band_edges_on_r²SCAN's_structure_with_the_mean_potentials_aligned": {"r²SCAN": {"valence_band_top_eV": 0.0, "conduction_band_bottom_eV": 4.57}, "HSE06": {"valence_band_top_eV": -0.73, "conduction_band_bottom_eV": 4.98}}, "host_static_permittivity_in_r²SCAN_principal_values": [20.5, 24.6, 25.8], "r²SCAN": {"moments_and_shares": "within VASP's atomic spheres", "nearest_atoms_of_the_replaced_atom_Å": {"O": [2.04, 2.14, 2.14, 2.15, 2.17, 2.27, 2.27]}, "by_charge": {"+1": {"no_atom_moved_in_this_functional": true, "nearest_atoms_Å": {"O": [1.93, 2.04, 2.05, 2.06, 2.08, 2.19, 2.21]}, "guest_off_its_site_Å": 0.02, "largest_move_of_a_host_atom_Å": 0.13, "the_cell's_moment_μB": 0, "highest_filled_orbital": {"eV": -0.11, "percent_on_the_guest": 0}, "lowest_empty_orbital": {"eV": 4.14, "percent_on_the_guest": 66}}, "0": {"nearest_atoms_Å": {"O": [2.03, 2.06, 2.09, 2.12, 2.12, 2.23, 2.24]}, "guest_off_its_site_Å": 0.03, "largest_move_of_a_host_atom_Å": 0.08, "the_cell's_moment_μB": 1, "moment_on_the_guest_μB": 0.66, "highest_filled_orbital": {"eV": 3.75, "percent_on_the_guest": 71}, "lowest_empty_orbital": {"eV": 4.3, "percent_on_the_guest": 61}}, "-1": {"nearest_atoms_Å": {"O": [2.08, 2.1, 2.16, 2.16, 2.18, 2.24, 2.27]}, "guest_off_its_site_Å": 0.06, "largest_move_of_a_host_atom_Å": 0.09, "the_cell's_moment_μB": 2, "moment_on_the_guest_μB": 1.16, "highest_filled_orbital": {"eV": 3.97, "percent_on_the_guest": 67}, "lowest_empty_orbital": {"eV": 4.59, "percent_on_the_guest": 1}}, "-3": {"nearest_atoms_Å": {"O": [2.02, 2.08, 2.11, 2.23, 2.27, 2.57], "Zr": [2.9]}, "guest_off_its_site_Å": 0.79, "largest_move_of_a_host_atom_Å": 0.94, "the_cell's_moment_μB": 0, "highest_filled_orbital": {"eV": 3.23, "percent_on_the_guest": 44}, "lowest_empty_orbital": {"eV": 4.49, "percent_on_the_guest": 13}}}}, "HSE06": {"moments_and_shares": "Hirshfeld's and Voronoi's, in our DFT code", "nearest_atoms_of_the_replaced_atom_Å": {"O": [2.04, 2.13, 2.14, 2.15, 2.16, 2.25, 2.26]}, "by_charge": {"+1": {"nearest_atoms_Å": {"O": [1.92, 2.03, 2.04, 2.05, 2.06, 2.19, 2.2]}, "guest_off_its_site_Å": 0.02, "largest_move_of_a_host_atom_Å": 0.13, "the_cell's_moment_μB": 0, "highest_filled_orbital": {"eV": -0.12, "percent_on_the_guest": 0}, "lowest_empty_orbital": {"eV": 5.43, "percent_on_the_guest": 45}}, "0": {"nearest_atoms_Å": {"O": [2.04, 2.06, 2.09, 2.12, 2.12, 2.22, 2.25]}, "guest_off_its_site_Å": 0.04, "largest_move_of_a_host_atom_Å": 0.07, "the_cell's_moment_μB": 1, "moment_on_the_guest_μB": 0.72, "highest_filled_orbital": {"eV": 4.08, "percent_on_the_guest": 60}, "lowest_empty_orbital": {"eV": 5.66, "percent_on_the_guest": 35}}, "-1": {"nearest_atoms_Å": {"O": [2.12, 2.12, 2.17, 2.18, 2.19, 2.24, 2.31]}, "guest_off_its_site_Å": 0.06, "largest_move_of_a_host_atom_Å": 0.1, "the_cell's_moment_μB": 2, "moment_on_the_guest_μB": 1.35, "highest_filled_orbital": {"eV": 4.38, "percent_on_the_guest": 57}, "lowest_empty_orbital": {"eV": 5.79, "percent_on_the_guest": 0}}, "-3": {"nearest_atoms_Å": {"O": [2.02, 2.06, 2.1, 2.22, 2.25, 2.59], "Zr": [2.91]}, "guest_off_its_site_Å": 0.78, "largest_move_of_a_host_atom_Å": 0.94, "the_cell's_moment_μB": 0, "highest_filled_orbital": {"eV": 3.73, "percent_on_the_guest": 38}, "lowest_empty_orbital": {"eV": 5.67, "percent_on_the_guest": 8}}}}, "DD-RSH-CAM": {"moments_and_shares": "Hirshfeld's and Voronoi's, in our DFT code", "nearest_atoms_of_the_replaced_atom_Å": {"O": [2.03, 2.12, 2.12, 2.13, 2.16, 2.25, 2.29]}, "by_charge": {"+1": {"nearest_atoms_Å": {"O": [1.91, 2.01, 2.03, 2.03, 2.07, 2.2, 2.22]}, "guest_off_its_site_Å": 0.02, "largest_move_of_a_host_atom_Å": 0.13, "the_cell's_moment_μB": 0, "highest_filled_orbital": {"eV": -0.11, "percent_on_the_guest": 0}, "lowest_empty_orbital": {"eV": 6.45, "percent_on_the_guest": 44}}, "0": {"nearest_atoms_Å": {"O": [2.04, 2.05, 2.08, 2.12, 2.12, 2.23, 2.28]}, "guest_off_its_site_Å": 0.03, "largest_move_of_a_host_atom_Å": 0.07, "the_cell's_moment_μB": 1, "moment_on_the_guest_μB": 0.74, "highest_filled_orbital": {"eV": 4.19, "percent_on_the_guest": 62}, "lowest_empty_orbital": {"eV": 6.64, "percent_on_the_guest": 37}}, "-1": {"nearest_atoms_Å": {"O": [2.11, 2.12, 2.17, 2.18, 2.2, 2.25, 2.34]}, "guest_off_its_site_Å": 0.05, "largest_move_of_a_host_atom_Å": 0.11, "the_cell's_moment_μB": 2, "moment_on_the_guest_μB": 1.41, "highest_filled_orbital": {"eV": 4.58, "percent_on_the_guest": 60}, "lowest_empty_orbital": {"eV": 6.79, "percent_on_the_guest": 0}}, "-3": {"nearest_atoms_Å": {"O": [2.02, 2.07, 2.09, 2.22, 2.26, 2.56], "Zr": [2.92]}, "guest_off_its_site_Å": 0.76, "largest_move_of_a_host_atom_Å": 0.96, "the_cell's_moment_μB": 0, "highest_filled_orbital": {"eV": 4.11, "percent_on_the_guest": 39}, "lowest_empty_orbital": {"eV": 6.67, "percent_on_the_guest": 7}}}}}, "structure": {"host": {"relaxed_in": "r²SCAN", "relaxed_by": "our DFT code", "cell": {"a": 5.051, "b": 5.078, "c": 5.266, "beta": 90.03}, "sites": [["Hf", "2a", 0.2324, 0, 0.032], ["Zr", "2a", 0.234, 0.501, 0.4687], ["O", "2a", 0.0368, 0.2497, 0.7328], ["O", "2a", 0.0386, 0.7501, 0.7708], ["O", "2a", 0.428, 0.1385, 0.3663], ["O", "2a", 0.4337, 0.6431, 0.1328]], "starting_structure": "an ordered model of a disordered alloy, made by putting other elements into a structure from the Materials Project or the Crystallography Open Database and relaxing it with the learned potential PET-OMat"}, "defect_in_r²SCAN": {"supercell_vectors_Å": [[-0.005, 0.0, 10.532], [10.099, 0.0, 5.265], [-0.002, 10.155, 5.266]], "the_16_nearest_atoms_from_the_guest_by_charge_Å": {"+1": [["O", 1.62, 0.63, 0.86], ["O", -1.3, 1.22, -0.98], ["O", -0.94, -1.24, 1.34], ["O", 0.96, -1.75, -0.49], ["O", 0.98, 0.66, -1.71], ["O", -0.92, 1.22, 1.57], ["O", -1.33, -1.25, -1.24], ["O", 1.7, -1.84, 2.13], ["O", 0.98, 3.21, -0.53], ["Hf", 0.0, 2.52, -2.29], ["Hf", 0.0, -2.55, -2.29], ["Zr", -2.36, -2.55, 0.34], ["Zr", -2.37, 2.54, 0.35], ["O", -3.32, 0.7, 0.9], ["Hf", -2.34, -0.01, 2.64], ["Hf", -2.36, -0.03, -2.64]], "0": [["O", 1.66, 0.72, 0.92], ["O", 0.96, -1.76, -0.49], ["O", -1.31, 1.27, -1.02], ["O", 1.01, 0.73, -1.71], ["O", -0.92, -1.28, 1.42], ["O", -1.37, -1.26, -1.22], ["O", -0.94, 1.26, 1.6], ["O", 1.71, -1.82, 2.14], ["Hf", 0.0, -2.52, -2.27], ["Hf", 0.0, 2.54, -2.27], ["Zr", -2.34, -2.51, 0.36], ["O", 0.99, 3.26, -0.52], ["Zr", -2.35, 2.54, 0.35], ["Hf", -2.35, 0.0, -2.61], ["Hf", -2.32, 0.01, 2.64], ["O", -3.32, 0.72, 0.9]], "-1": [["O", 1.74, 0.69, 0.92], ["O", 1.03, -1.76, -0.52], ["O", -1.38, 1.26, -1.08], ["O", -0.91, -1.28, 1.48], ["O", 1.08, 0.78, -1.73], ["O", -1.37, -1.29, -1.21], ["O", -0.95, 1.27, 1.63], ["O", 1.74, -1.84, 2.16], ["Hf", 0.03, -2.52, -2.24], ["Hf", 0.04, 2.53, -2.24], ["Zr", -2.3, -2.51, 0.38], ["Zr", -2.31, 2.52, 0.36], ["Hf", -2.31, 0.0, -2.59], ["O", 1.04, 3.31, -0.52], ["O", -3.31, 0.71, 0.92], ["Hf", -2.3, 0.0, 2.65]], "-3": [["O", 1.11, 1.34, 1.02], ["O", 0.41, 1.43, -1.45], ["O", 0.04, -2.1, -0.16], ["O", -1.52, -0.67, 1.48], ["O", -1.86, -0.65, -1.12], ["O", 1.01, -1.12, 2.08], ["Zr", 2.09, -1.98, 0.32], ["Hf", -0.56, -2.02, -2.15], ["Hf", 1.9, 0.3, -2.34], ["O", -2.14, 1.97, -1.12], ["O", -1.68, 1.94, 1.81], ["Zr", -2.87, -1.93, 0.39], ["Hf", 2.14, 0.58, 2.71], ["O", 3.24, -0.79, -1.22], ["O", 1.19, -1.53, -3.06], ["Hf", -0.6, -1.93, 3.04]]}}}, "notes": {"on all the methods": ["Charges from +1 to −3 were calculated, in a supercell of 96 atoms whose images lie 10.5 Å apart. There, at one mean-value k-point, away from Γ, VASP relaxed 91 defect structures with PBEsol, and then, with r²SCAN, the best at each charge that the defect held. A relaxation stops, often at its first step in the second functional, once it is predicted to gain under 4 meV more in the first or 8 meV in the second (16 after its first step), and that gain is counted. One that runs out of steps may have up to 50 meV left. The size correction (after Kumagai and Oba) uses a static permittivity of 20 to 26 by axis. Of the structures in PBEsol, 44 began from random distortions, at charges of +1, 0, −1, −2 and −3, and seven of these came to no usable end. Where PBEsol left other forms near the best there, the lowest few were relaxed in r²SCAN too. Last, five in PBEsol began from the best structure of a nearby charge. That stage found no clearly lower state that is counted. Since the first supercell's size can decide between close structures, one more of them, at a charge of −3, was relaxed in r²SCAN in a larger one too. No clearly lower state came of that.", "Only the nearest neighbours are listed, so longer bonds may be left out.", "Every value leaves out spin–orbit coupling, which in r²SCAN narrows the host's gap by 0.03 eV (1%). It is strong in the 5d shell of Ta, so any level or spin that involves that shell is less sure.", "The host was relaxed with its symmetry kept. On a coarser k-mesh that both codes took, VASP's gap with the supercell's PAW files differs from our DFT code's in HSE06 by −0.027 eV (−0.5%), and in DD-RSH-CAM by −0.045 eV (−0.7%). The conduction-band bottom is set by our DFT code's gap, so depths below it from VASP's cells would change by as much against VASP's own.", "DD-RSH-CAM's share of exact exchange comes from the electronic permittivity in r²SCAN, and wasn't made self-consistent. Fitted to the screening in the random-phase approximation on r²SCAN's bands, its inverse range is 1.51 Å⁻¹.", "The search can still miss a lower structure. In 91 settled defects of a random sample, twelve further random starting structures at each charge that they held lowered the least energy at some Fermi level by over 0.1 eV in 11, in r²SCAN's first supercell. The median of those falls was 0.4 eV (17% of the gap), and the largest 1.9 eV. Counting unstable charges too, 27 of 424 states fell by over 0.1 eV. This record's values include no such further random structures.", "To scale any error here, 0.1 eV is 1.8% of this crystal's gap in HSE06. The tests and other runs of ours that the methods' notes cite mostly used earlier builds of the programs."], "on r²SCAN": ["Aligned by the mean electrostatic potential, HSE06's valence-band top lies 0.73 eV below r²SCAN's, and its conduction-band bottom 0.41 eV above r²SCAN's, whose gap is 4.57 eV with the supercell's settings. Unless it is said below, a deep level stays put while those edges move, so its depth changes by that edge's shift.", "With r²SCAN, VASP also relaxed the states that are stable or nearly so in a larger supercell, of 192 atoms whose images lie 14.3 Å apart, and corrected them likewise. That changed their energies by 0.00 eV at +1, 0.00 eV at 0, +0.02 eV at −1, +0.05 eV at −2 and +0.10 eV at −3. The results include those changes, while the structures and the relaxation that follows a capture are the first cell's. Any other charge takes the change of the nearest one that was repeated. Counting from the valence-band top, the first cell alone gave (+1/0) at 4.61 eV; (0/−1) at 4.92 eV; (−1/−3) at 5.06 eV.", "The level (−1/−3) takes more than one electron at once (negative U), and there the charge −2 lies 0.14 eV higher.", "At a charge of +1, it has 7 O at 1.93 to 2.21 Å, where Zr had 7 O at 2.04 to 2.26 Å. At a charge of 0, with one unpaired electron and 80% of the atoms' spin on one Ta, it has 7 O at 2.03 to 2.24 Å, where Zr had 7 O at 2.04 to 2.26 Å. At a charge of −1, with two unpaired electrons and 72% of the atoms' spin on one Ta, it has 7 O at 2.08 to 2.27 Å, where Zr had 7 O at 2.04 to 2.26 Å. At a charge of −3, it has 5 O at 2.02 to 2.27 Å, where Zr had 7 O at 2.04 to 2.26 Å (of which 2 O are now 3.13 Å away), and lies 0.8 Å off the site, and one O atom has moved 0.9 Å away from the defect's site.", "These energies put the crystal 19 meV per atom above its competing phases of other formulas, which is within the functional's error, so it is taken as level with them, which narrows the chemical potentials' range or fixes them.", "At a charge of 0 the defect can capture a hole from the valence-band top, which frees 4.62 eV. The atoms then move, by 1.4 amu^½ Å in mass-weighted distance, and give 0.84 eV to phonons, so the emission peaks at 3.77 eV. Of that relaxation, 0.32 eV is the correction for the cell's size, mostly for the ions' polarisation beyond it. The motion and its forces are only those within the cell. By the forces that set off that motion, the phonons' mean energy is 77 meV, and so the Huang–Rhys factor is 11. That makes the band 0.60 eV wide at half its height in the cold, and 0.63 eV at 300 K. The two states' parabolas cross 4.2 eV up, which is the classical barrier to capture without light. Any error in HSE06's gap passes into these energies. Stiff modes rule the phonons' mean energy, so the Huang–Rhys factor is a lower bound. This isn't the light of a transition within Ta's own d or f shells, which wasn't calculated. The hole is taken from its band's edge, though by this method it first traps itself in this crystal, by 0.58 eV, which would lower the zero-phonon line by as much. In our tests of an earlier version of this method in GaN, emission peaks were 0.15 to 0.9 eV too low, or 4 to 26% of its gap.", "Where Ta has a partly filled d or f shell, its levels are less sure, since r²SCAN misplaces such a shell.", "O₂ is taken as no richer than at 1000 K and 1 bar, and all else is at 0 K. With the Fermi level less than 3.87 eV above the valence-band top, or less than 0.41 eV below the conduction-band bottom, its energy is below zero, so it would form until it had pushed the Fermi level back.", "HSE06 often makes so wide a gap too narrow, by a few tenths of an eV or, in the widest, by over 2 eV, so levels may lie further from one edge or both than is given, and one just inside the true gap may be missed. The edges' error also passes into the formation energies of charged states, and of those with a shallow or localised carrier.", "The chemical potentials rest on energies at 0 K in r²SCAN, by our DFT code, of the elements, the host and any competing phases, each relaxed within its symmetry and searched for lower magnetic states in small cells. Those phases were picked from lists of known and predicted crystals by earlier calculations and learned potentials' estimates, so one may have been missed. Unmeasured cells that seem to be only the host with a little of the guest weren't counted.", "The potentials depend on a compound of which our lists have no measured structure. If it isn't really so stable, the defect would usually cost less."], "on HSE06": ["Our DFT code then relaxed the perfect cell and five of the defect's structures in HSE06, on the same lattice. The perfect cell's atoms moved by up to 0.02 Å, which gained 0.13 eV, and the defect's structures were given the same moves beforehand. The valence-band top and the gap of 5.74 eV are HSE06's by our DFT code for the crystal's own cell, whose atoms were relaxed likewise, but on a k-mesh and with its symmetry kept. That widened the gap by 0.03 eV.", "At each structure's end our DFT code searched for a lower electronic state, with the net spin free. The atoms were held in that search, so it can miss a state that is lower only once they have moved. For the states that count it found none more than 0.03 eV lower.", "With r²SCAN, VASP also relaxed the states that are stable or nearly so in a larger supercell, of 192 atoms whose images lie 14.3 Å apart, and corrected them likewise. That changed their energies by 0.00 eV at +1, 0.00 eV at 0, +0.02 eV at −1, +0.05 eV at −2 and +0.10 eV at −3. HSE06 wasn't run in that cell, and its energies at those charges are given the same changes. Any other charge takes the change of the nearest one that was repeated.", "As the Fermi level rises through the gap, the defect's charge goes from +1 to 0, then −1, then −3. (+1/0) lies 4.67 eV above the valence-band top and 1.07 eV below the conduction-band bottom. (0/−1) lies 5.12 eV above the valence-band top and 0.61 eV below the conduction-band bottom. (−1/−3) lies 5.20 eV above the valence-band top and 0.54 eV below the conduction-band bottom. It takes more than one electron at once (negative U), and there the charge −2 lies 0.16 eV higher.", "Counting from the valence-band top, the study from r²SCAN's energies, in HSE06's gap of 5.71 eV on r²SCAN's structure, has (+1/0) at 4.62 eV; (0/−1) at 4.93 eV; (−1/−3) at 5.10 eV.", "At a charge of +1, it has 7 O at 1.92 to 2.20 Å, where Zr had 7 O at 2.03 to 2.26 Å. At a charge of 0, with one unpaired electron and 72% of the atoms' spin on one Ta, it has 7 O at 2.04 to 2.25 Å, where Zr had 7 O at 2.03 to 2.26 Å. At a charge of −1, with two unpaired electrons and 67% of the atoms' spin on one Ta, it has 7 O at 2.12 to 2.31 Å, where Zr had 7 O at 2.03 to 2.26 Å. At a charge of −3, it has 5 O at 2.02 to 2.25 Å, where Zr had 7 O at 2.03 to 2.26 Å (of which 2 O are now 3.11 to 3.15 Å away), and lies 0.8 Å off the site, and one O atom has moved 0.9 Å away from the defect's site.", "The defect's own relaxation in HSE06 gained 0.01 eV at +1, 0.02 eV at 0, 0.05 eV at −1, 0.01 eV at −2 and 0.02 eV at −3.", "At a charge of 0 the defect can capture a hole from the valence-band top, which frees 4.67 eV. The atoms then move, by 1.5 amu^½ Å in mass-weighted distance, and give 0.89 eV to phonons, so the emission peaks at 3.77 eV. Of that relaxation, 0.32 eV is the correction for the cell's size, mostly for the ions' polarisation beyond it. The motion and its forces are only those within the cell. By the forces that set off that motion, the phonons' mean energy is 78 meV, and so the Huang–Rhys factor is 11. That makes the band 0.62 eV wide at half its height in the cold, and 0.65 eV at 300 K. The two states' parabolas cross 4.0 eV up, which is the classical barrier to capture without light. Any error in HSE06's gap passes into these energies. Stiff modes rule the phonons' mean energy, so the Huang–Rhys factor is a lower bound. This isn't the light of a transition within Ta's own d or f shells, which wasn't calculated. This hybrid's light, as it's calculated here, wasn't checked against measurement.", "Where Ta has a partly filled d or f shell, its levels are less sure, since its starting structures and spins come from semilocal functionals, and a hybrid too can misplace such a shell.", "HSE06 often makes so wide a gap too narrow, by a few tenths of an eV or, in the widest, by over 2 eV, so levels may lie further from one edge or both than is given, and one just inside the true gap may be missed."], "on DD-RSH-CAM": ["Our DFT code then relaxed the perfect cell and five of the defect's structures in DD-RSH-CAM, on the same lattice. The perfect cell's atoms moved by up to 0.06 Å, which gained 0.25 eV, and the defect's structures were given the same moves beforehand. The valence-band top and the gap of 6.72 eV are DD-RSH-CAM's by our DFT code for the crystal's own cell, whose atoms were relaxed likewise, but on a k-mesh and with its symmetry kept. That widened the gap by 0.06 eV. DD-RSH-CAM's share of exact exchange falls from 100% at short range to 20% at long range, which is the inverse of the crystal's electronic permittivity, and is half way between at 0.3 Å. Where a band edge is made of d levels whose shell isn't full, DD-RSH-CAM's gap can be far too wide: by 1 to 3 eV in the monoxides from MnO to NiO (Liu et al., 2020, J. Phys.: Condens. Matter 32, 015502). In our tests it is 0.7 eV too wide in TiO₂, whose shell is empty, and in LiCoO₂, whose cobalt has no moment, it is 6.5 eV where HSE06 gives 4.2.", "At each structure's end our DFT code searched for a lower electronic state, with the net spin free. The atoms were held in that search, so it can miss a state that is lower only once they have moved. For the states that count it found none more than 0.03 eV lower.", "With r²SCAN, VASP also relaxed the states that are stable or nearly so in a larger supercell, of 192 atoms whose images lie 14.3 Å apart, and corrected them likewise. That changed their energies by 0.00 eV at +1, 0.00 eV at 0, +0.02 eV at −1, +0.05 eV at −2 and +0.10 eV at −3. DD-RSH-CAM wasn't run in that cell, and its energies at those charges are given the same changes. Any other charge takes the change of the nearest one that was repeated.", "As the Fermi level rises through the gap, the defect's charge goes from +1 to 0, then −1, then −3. (+1/0) lies 5.26 eV above the valence-band top and 1.46 eV below the conduction-band bottom. (0/−1) lies 5.72 eV above the valence-band top and 1.00 eV below the conduction-band bottom. (−1/−3) lies 5.94 eV above the valence-band top and 0.78 eV below the conduction-band bottom. It takes more than one electron at once (negative U), and there the charge −2 lies 0.19 eV higher.", "Counting from the valence-band top, the study from r²SCAN's energies, in HSE06's gap of 5.7 eV, has (+1/0) at 4.62 eV; (0/−1) at 4.93 eV; (−1/−3) at 5.10 eV. That puts (+1/0) 1.09 eV, (0/−1) 0.77 eV and (−1/−3) 0.60 eV below HSE06's conduction-band bottom.", "At a charge of +1, it has 7 O at 1.91 to 2.22 Å, where Zr had 7 O at 2.03 to 2.29 Å. At a charge of 0, with one unpaired electron and 74% of the atoms' spin on one Ta, it has 7 O at 2.04 to 2.28 Å, where Zr had 7 O at 2.03 to 2.29 Å. At a charge of −1, with two unpaired electrons and 71% of the atoms' spin on one Ta, it has 7 O at 2.11 to 2.34 Å, where Zr had 7 O at 2.03 to 2.29 Å. At a charge of −3, it has 5 O at 2.02 to 2.26 Å, where Zr had 7 O at 2.03 to 2.29 Å (of which 2 O are now 3.09 to 3.18 Å away), and lies 0.8 Å off the site, and one O atom has moved 1.0 Å off its site.", "The defect's own relaxation in DD-RSH-CAM gained 0.01 eV at +1, 0.02 eV at 0, 0.08 eV at −1, 0.05 eV at −2 and 0.07 eV at −3.", "At a charge of 0 the defect can capture a hole from the valence-band top, which frees 5.26 eV. The atoms then move, by 1.5 amu^½ Å in mass-weighted distance, and give 1.00 eV to phonons, so the emission peaks at 4.27 eV. Of that relaxation, 0.33 eV is the correction for the cell's size, mostly for the ions' polarisation beyond it. The motion and its forces are only those within the cell. By the forces that set off that motion, the phonons' mean energy is 79 meV, and so the Huang–Rhys factor is 13. That makes the band 0.66 eV wide at half its height in the cold, and 0.69 eV at 300 K. The two states' parabolas cross 4.6 eV up, which is the classical barrier to capture without light. Any error in DD-RSH-CAM's gap passes into these energies. Stiff modes rule the phonons' mean energy, so the Huang–Rhys factor is a lower bound. This isn't the light of a transition within Ta's own d or f shells, which wasn't calculated. This hybrid's light, as it's calculated here, wasn't checked against measurement.", "Where Ta has a partly filled d or f shell, its levels are less sure, since its starting structures and spins come from semilocal functionals, and a hybrid too can misplace such a shell."]}, "run_times": ["HSE06 single point, with a search for lower states, in our DFT code, 2 runs (96 atoms): 515 to 774 s each on 8 vCPUs (AMD EPYC, Intel Xeon).", "HSE06 relaxation, with a search for lower states, in our DFT code, 6 runs (96 atoms): 505 to 5,198 s each on 8 vCPUs (AMD EPYC, Intel Xeon).", "HSE06 band edges of the host in our DFT code (12 atoms): 17 s on 16 vCPUs (AMD EPYC).", "HSE06 relaxation of the host's own cell in our DFT code (12 atoms): 60 s on 8 vCPUs (Intel Xeon).", "HSE06 band edges of the host in our DFT code (12 atoms): 54 s on 8 vCPUs (Intel Xeon).", "DD-RSH-CAM single point, with a search for lower states, in our DFT code, 2 runs (96 atoms): 582 to 1,252 s each on 8 vCPUs (AMD EPYC, Intel Xeon).", "DD-RSH-CAM relaxation, with a search for lower states, in our DFT code, 6 runs (96 atoms): 1,147 to 7,508 s each on 8 vCPUs (AMD EPYC, Intel Xeon).", "DD-RSH-CAM band edges of the host in our DFT code (12 atoms): 31 s on 16 vCPUs (AMD EPYC).", "DD-RSH-CAM relaxation of the host's own cell in our DFT code (12 atoms): 119 s on 8 vCPUs (AMD EPYC).", "DD-RSH-CAM band edges of the host in our DFT code (12 atoms): 67 s on 8 vCPUs (AMD EPYC).", "HSE06 single point of a reference in our DFT code, 2 runs (1 to 2 atoms): 27 to 41 s each on 8 vCPUs (AMD EPYC).", "r²SCAN single point, with a search for lower states, in our DFT code, 5 runs (96 atoms): 56 to 541 s each on 8 vCPUs (AMD EPYC, Intel Xeon).", "r²SCAN single point of a reference in our DFT code, 2 runs (1 to 2 atoms): 4 to 8 s each on 8 vCPUs (AMD EPYC).", "G₀W₀ of the host in our DFT code (12 atoms): 27 s on 16 vCPUs (AMD EPYC).", "G₀W₀ of a doped supercell in our DFT code (96 atoms): 106 s on 16 vCPUs (AMD EPYC)."]}